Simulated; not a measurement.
{"formula": "ZnIn3", "space_group": "R-3m", "property": "optical response and colour of a metal", "method": {"name": "r²SCAN", "program": "dft", "known_error": "In our tests on 21 metals, its reflectance near 633 nm missed the measured one by 4 percentage points in the median, but by 19 to 28 in copper, TiN and AuAl₂, and in an earlier test by 38 in VN."}, "notes": ["The spectrum is that of independent particles, without local fields or spin–orbit coupling. The free electrons' damping isn't calculated, but taken as 0.1 eV. The transitions between bands are smeared by 0.1 eV, and their lifetimes, which would smooth peaks and dips, are left out.", "A reflectance is a flat surface's at normal incidence, and the colour is that of its mirror reflection in daylight. They and ε are means over polarisations. The film is free-standing and has that mean ε, and the sunlight is AM1.5G. The sphere is far smaller than the wavelength, and a value for a range is a mean over photon energy. The dip is the lowest clear local minimum from 390 to 750 nm, and its place is only rough.", "The lowest plasmon is taken as the first energy at which ε₁ rises through zero with an ε₂ under 2, or under 5 if that zero is sharp. The strongest peak of energy loss can lie far higher. Over 8 eV ε₁ often grazes zero, so the plasmon can be many eV wide, and another zero could have counted. Its energy hasn't been tested against measurement."], "values": {"unscreened_plasma_energy_of_free_electrons_eV": 9.87, "least_unscreened_plasma_energy_over_polarisations_eV": 8.78, "polarisation_of_plasmon_and_onset": "across c", "lowest_plasmon_eV": 11.17, "interband_onset_eV": null, "reflectance_percent": {"450 nm": 86, "550 nm": 85, "633 nm": 79, "650 nm": 78}, "permittivity_at_633_nm": {"ε1": -29, "ε2": 33}, "dip_in_reflectance": {"wavelength_nm": 690, "reflectance_percent": 77}, "interband_ε2": {"0.5 eV": 43, "0.75 eV": 26, "1 eV": 17, "1.25 eV": 19, "1.5 eV": 25, "2 eV": 31, "3 eV": 6.7, "5 eV": 1.1}, "plasmonic_quality_−ε1/ε2_at_633_nm": 0.89, "colour_CIELAB": {"L*": 93, "a*": -2, "b*": -1, "C*": 2}, "sunlight_absorbed_by_an_opaque_piece_percent": 14, "daylight_through_a_10_nm_film_percent": 11, "width_of_hyperbolic_range_eV": 0.0, "absorption_of_a_small_sphere_in_water_um2_per_um3": {"400 to 700 nm": 5.3, "700 to 1350 nm": 1.9}, "mean_interband_ε2_from_800_to_2500_nm": 24}, "structure": {"cell": {"a": 3.587, "c": 25.679}, "sites": [["Zn", "3a", 0, 0, 0], ["In", "3b", 0, 0, 0.5], ["In", "6c", 0, 0, 0.2581]], "relaxed_in": "r²SCAN", "starting_structure": "a calculated one from the Alexandria database"}, "ground_state": {"method": "r²SCAN", "program": "dft", "energy_above_hull_meV_per_atom": 60, "magnetic_order": "none"}, "notes_on_the_results": {"notes": ["The free electrons' plasma energy is 9.87 eV (10.4 across c and 8.8 along c). The plasmon is given for light polarised across c, where the crystal conducts best. With the transitions between bands, the lowest plasmon lies at 11.17 eV, where that polarisation's ε₁ rises through zero and ε₂, with the free electrons' part, is 0.24.", "Up to 8 eV, the mean ε₂ of the transitions between bands has a local peak of 32 at 1.9 eV. For light polarised across c, the ε₂ of the transitions between bands is already over 1 at 0.3 eV, the lowest energy that is looked at, so no onset is given. A clear window, in which it stays under 1 just above the plasmon, is looked for only where the plasmon lies under 5 eV.", "The absorption of a small sphere of it in water has no strong, clear peak between 0.5 and 5 eV, but rises to 84 μm² per μm³ by 5 eV. The sphere's plasmon needs ε₁ near −3.5 and a small ε₂."]}, "run_times": {"this_property": ["r²SCAN single point with independent-particle optics (4 atoms, 722 k-points, 361-point k-mesh for the optics, 56 bands, k·p interpolation between the k-points): 47 s on 4 vCPUs (AMD EPYC)."]}}